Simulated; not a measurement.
{"formula": "KAg2IBr8", "space_group": "P-1", "property": "relaxed structure and formation energy", "method": {"name": "r²SCAN+rVV10", "program": "dft", "known_error": "On layered crystals in our tests, it missed measured formation enthalpies by 0.08 eV per atom and volumes by 1.9% on average. Its competing phases and elements may have used any of our builds. Put on one zero, their energies agreed within 0.13 meV per atom in nine of ten, but about one magnetic run in fifty ended in another state."}, "notes": ["A learned potential took the relaxation's first steps, and DFT finished it. No distortion of lower symmetry was looked for, except any that an order of spins or orbitals brings, so the crystal may be unstable against one.", "The values with spin–orbit coupling rest on a further run, with no atom moved and the spins started along c. All the others leave it out.", "The hull is built from a list of measured and predicted phases of these elements, in the same method. Most of those were relaxed by a learned potential and then loosely by DFT, which in a few left the potential's cell as it was.", "In our tests the cohesive energies of 22 transition metals missed by 0.4 eV per atom on average, and a compound carries its elements' errors in proportion.", "A label such as Br1 counts that element's sites, in the structure's order.", "The formation energy is relative to bcc K, fcc Ag, solid I₂ and solid Br₂.", "Our list of phases has no other structure of this formula, so none was compared.", "Its gap is called direct or indirect in the zone of the magnetic cell, which is twice as large as the crystal's primitive cell and folds its bands.", "r²SCAN+rVV10 can choose the wrong magnetic order, or give one to a crystal that really has none."], "caution": "Some of these results are doubtful; see the notes after them.", "values": {"formation_energy_eV_per_atom": -0.445, "energy_above_hull_meV_per_atom": 70, "cohesive_energy_eV_per_atom": 2.16, "band_gap_eV": 0.23, "gap_is_direct": false, "least_direct_gap_eV": 0.33, "density_g_per_cm3": 4.44, "volume_Å3_per_atom": 31.84, "magnetic_order": "antiferromagnetic", "kind_of_order_is_decided_in_this_method": true, "net_moment_μB_per_formula_unit": 0.0, "formation_energy_with_spin_orbit_eV_per_atom": -0.444, "band_gap_with_spin_orbit_eV": 0.22, "dimensions_of_bonding": 2, "is_polar": false, "nearest_neighbours_Å": {"Ag–Br": 2.63, "I–Br": 2.71, "K–Br": 3.07}, "neighbours": {"K": "6 Br (2 at 3.07, 2 at 3.08 and 2 at 3.50 Å) [KBr₆ octahedron, uneven bonds, angles 76 to 104°; 2 more Br at 4.18 Å]", "Ag": "6 Br (4 at 2.63 to 2.66 and 2 at 3.11 to 3.28 Å) [AgBr₆ octahedron, uneven bonds, angles 79 to 102°]", "I": "4 Br at 2.71 Å [IBr₄ square, angles 82 to 98°]", "Br1 and Br4": "1 I at 2.71 Å, 1 K at 3.07 to 3.08 Å and 1 Ag at 3.11 to 3.28 Å", "Br2": "2 Ag at 2.63 and 2.64 Å (101° apart)", "Br3": "2 Ag at 2.65 and 2.66 Å (100° apart) and 1 K at 3.50 Å"}, "lowest_mixture_of_other_formulas": [{"formula": "Ag3Br4", "space_group": "C2/m", "share_of_atoms": 0.389, "formation_energy_eV_per_atom": -0.397, "structure_is_by_analogy": true}, {"formula": "IBr3", "space_group": "P-1", "share_of_atoms": 0.222, "formation_energy_eV_per_atom": -0.043, "structure_is_by_analogy": true}, {"formula": "KBr3", "space_group": "Pnma", "share_of_atoms": 0.222, "formation_energy_eV_per_atom": -1.036, "structure_is_by_analogy": true}, {"formula": "KIBr4", "space_group": "I4/mcm", "share_of_atoms": 0.167, "formation_energy_eV_per_atom": -0.719, "structure_is_from": "Alexandria"}], "energy_above_that_mixture_meV_per_atom": 70}, "structure": {"cell": {"a": 6.036, "b": 8.13, "c": 8.281, "alpha": 90.85, "beta": 94.25, "gamma": 109.32}, "sites": [["K", "1a", 0, 0, 0], ["Ag", "2i", 0.0028, 0.2506, 0.5007], ["I", "1c", 0, 0.5, 0], ["Br", "2i", 0.2625, 0.3445, 0.8451], ["Br", "2i", 0.2724, 0.5679, 0.4368], ["Br", "2i", 0.2508, 0.058, 0.4008], ["Br", "2i", 0.2792, 0.7854, 0.8596]], "relaxed_in": "r²SCAN+rVV10", "before_relaxation": {"source": "a calculated one from the Alexandria database", "space_group": "P-1", "cell": {"a": 6.472, "b": 7.983, "c": 10.68, "alpha": 97.45, "beta": 93.3, "gamma": 107.72}, "sites": [["K", "1a", 0, 0, 0], ["Ag", "2i", 0.0016, 0.2531, 0.5125], ["I", "1c", 0, 0.5, 0], ["Br", "2i", 0.1148, 0.2948, 0.8104], ["Br", "2i", 0.2784, 0.5667, 0.494], ["Br", "2i", 0.2795, 0.069, 0.5007], ["Br", "2i", 0.3415, 0.7812, 0.9617]]}}, "notes_on_the_results": {"notes": ["The crystal's relaxation moved far from the starting structure.", "Through its 6 Br, Ag shares edges with 2 Ag, and corners with 2 I. Through its 4 Br, I shares corners with 4 Ag. That count leaves out K.", "The strongest bonds, judged by their lengths, form layers, and the shortest contact between those is Br–Br at 3.39 Å.", "Spin–orbit coupling changes the gap by at most a third, and on average narrows the direct gaps by under a third of the least one, so the bands are taken not to be inverted by it.", "In r²SCAN+rVV10, a gap as narrow as this crystal's is often half the real one, or less."]}, "run_times": {"relaxation_and_ground_state": ["The learned potential PET-MAD, first guess at the structure, which DFT may not use (12 atoms): 14 s on 4 vCPUs (AMD EPYC).", "r²SCAN+rVV10 single point, 42 runs: from 7 s (12 atoms, 72 k-points, light settings) to 45 s (12 atoms, 48 k-points, spin-polarised, light settings) on 16 vCPUs, summing to 13 min.", "r²SCAN+rVV10 relaxation, 6 runs: from 28 s (12 atoms, 270 k-points, 2 steps) to 1.9 min (24 atoms, 135 k-points, spin-polarised, 2 steps) on 16 vCPUs, summing to 5.8 min.", "r²SCAN+rVV10 single point with band energies, 4 runs (24 atoms, spin-polarised): from 53 s (18 k-points, bands at 15 k-points) to 3.1 min (135 k-points, bands at 146 k-points) on 16 vCPUs, summing to 7.3 min.", "r²SCAN+rVV10+SOC single point with band energies, 2 runs (24 atoms, 18 k-points): 70 s (bands at 15 k-points) and 87 s (with a search for the band edges over many further k-points) on 16 vCPUs (Intel Xeon).", "Together these used 7.8 vCPU-hours."]}}